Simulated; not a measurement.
{"formula": "NiMn2O4", "space_group": "Imma", "property": "shifts of the vibrations at Γ with pressure", "method": {"name": "harmonic modes at Γ, from force constants by displacements in r²SCAN+U, in cells with 2% less and more volume, with the shape and atoms relaxed, in the same magnetic order", "program": "The DFT code, with our own scripts for the modes and their slopes", "known_error": "We haven't tested a magnet's slopes against measurement, but in 14 insulators without moments, half of 62 measured slopes, all under 10 cm⁻¹ per GPa, were met within 0.4."}, "notes": ["A Grüneisen parameter is −d ln ν/d ln V, and a slope is that times the frequency over the bulk modulus, both at zero pressure and 0 K.", "In our tests, two codes' Grüneisen parameters differed by up to 0.15 for lines above 170 cm⁻¹, and mostly by up to 0.4 for those from 90 to 150, and none under 90 was compared. For a line near 90 cm⁻¹ that pressure softens fast, they were −5.9 and −4.4.", "Polar modes are taken at their transverse frequencies.", "The remaining notes are on the crystal's structure and ground state.", "In our tests on oxides, the gap in r²SCAN with a U missed measured ones by 0.5 eV on average, and was about as often too wide as too narrow.", "r²SCAN+U can choose the wrong magnetic order, or give one to a crystal that really has none."], "values": {"highest_mode_slope_cm-1_per_GPa": 4.3, "highest_mode_gruneisen_parameter": 1.25, "least_gruneisen_parameter_of_modes_from_50_cm-1": -0.14, "modes": [{"frequency_cm-1": 160, "symmetry": "B2u", "allowed_in": "infrared", "gruneisen_parameter": 0.3, "slope_cm-1_per_GPa": 0.3, "kinetic_energy_and_motion": "Ni 52%, Mn 37%"}, {"frequency_cm-1": 172, "symmetry": "B2u", "allowed_in": "infrared", "gruneisen_parameter": 0.73, "slope_cm-1_per_GPa": 0.7, "kinetic_energy_and_motion": "Ni 60%, Mn 29%"}, {"frequency_cm-1": 181, "symmetry": "Au", "allowed_in": "neither Raman nor infrared", "gruneisen_parameter": -0.02, "slope_cm-1_per_GPa": 0.0, "kinetic_energy_and_motion": "Ni 64%, Mn 19%, O 16%"}, {"frequency_cm-1": 184, "symmetry": "B3g", "allowed_in": "Raman", "gruneisen_parameter": 1.18, "slope_cm-1_per_GPa": 1.2, "kinetic_energy_and_motion": "Mn 91%"}, {"frequency_cm-1": 186, "symmetry": "B2g", "allowed_in": "Raman", "gruneisen_parameter": 0.73, "slope_cm-1_per_GPa": 0.8, "kinetic_energy_and_motion": "Mn 88%"}, {"frequency_cm-1": 188, "symmetry": "B3u", "allowed_in": "infrared", "gruneisen_parameter": -0.14, "slope_cm-1_per_GPa": -0.1, "kinetic_energy_and_motion": "Mn 73%"}, {"frequency_cm-1": 192, "symmetry": "B1u", "allowed_in": "infrared", "gruneisen_parameter": 0.71, "slope_cm-1_per_GPa": 0.8, "kinetic_energy_and_motion": "Mn 62%, Ni 25%"}, {"frequency_cm-1": 193, "symmetry": "Ag", "allowed_in": "Raman", "gruneisen_parameter": 1.2, "slope_cm-1_per_GPa": 1.3, "kinetic_energy_and_motion": "Mn 85%"}, {"frequency_cm-1": 200, "symmetry": "B3u", "allowed_in": "infrared", "gruneisen_parameter": -0.01, "slope_cm-1_per_GPa": 0.0, "kinetic_energy_and_motion": "Mn 61%, Ni 22%, O 17%"}, {"frequency_cm-1": 236, "symmetry": "B1u", "allowed_in": "infrared", "gruneisen_parameter": 1.4, "slope_cm-1_per_GPa": 1.9, "kinetic_energy_and_motion": "Ni 79%, Mn 16%"}, {"frequency_cm-1": 279, "symmetry": "Au", "allowed_in": "neither Raman nor infrared", "gruneisen_parameter": 0.91, "slope_cm-1_per_GPa": 1.4, "kinetic_energy_and_motion": "Mn 71%, Ni 27%"}, {"frequency_cm-1": 301, "symmetry": "B2u", "allowed_in": "infrared", "gruneisen_parameter": 1.99, "slope_cm-1_per_GPa": 3.4, "kinetic_energy_and_motion": "Ni 41%, Mn 38%, O 21%"}, {"frequency_cm-1": 318, "symmetry": "B3g", "allowed_in": "Raman", "gruneisen_parameter": 1.73, "slope_cm-1_per_GPa": 3.1, "kinetic_energy_and_motion": "O 97%; stretches Ni–O"}, {"frequency_cm-1": 340, "symmetry": "B1u", "allowed_in": "infrared", "gruneisen_parameter": 1.85, "slope_cm-1_per_GPa": 3.6, "kinetic_energy_and_motion": "Ni 58%, Mn 25%, O 17%; stretches Ni–O"}, {"frequency_cm-1": 342, "symmetry": "B1g", "allowed_in": "Raman", "gruneisen_parameter": 1.29, "slope_cm-1_per_GPa": 2.5, "kinetic_energy_and_motion": "O 100%; stretches Ni–O"}, {"frequency_cm-1": 344, "symmetry": "B3u", "allowed_in": "infrared", "gruneisen_parameter": 1.07, "slope_cm-1_per_GPa": 2.1, "kinetic_energy_and_motion": "Mn 45%, Ni 34%, O 21%"}, {"frequency_cm-1": 371, "symmetry": "Ag", "allowed_in": "Raman", "gruneisen_parameter": 1.46, "slope_cm-1_per_GPa": 3.1, "kinetic_energy_and_motion": "O 92%; stretches Ni–O"}, {"frequency_cm-1": 402, "symmetry": "B2g", "allowed_in": "Raman", "gruneisen_parameter": 1.29, "slope_cm-1_per_GPa": 3.0, "kinetic_energy_and_motion": "O 99%"}, {"frequency_cm-1": 403, "symmetry": "B2u", "allowed_in": "infrared", "gruneisen_parameter": 1.57, "slope_cm-1_per_GPa": 3.6, "kinetic_energy_and_motion": "O 85%; stretches Ni–O"}, {"frequency_cm-1": 406, "symmetry": "B1g", "allowed_in": "Raman", "gruneisen_parameter": 1.2, "slope_cm-1_per_GPa": 2.8, "kinetic_energy_and_motion": "O 100%; stretches Mn–O"}, {"frequency_cm-1": 407, "symmetry": "Au", "allowed_in": "neither Raman nor infrared", "gruneisen_parameter": 1.67, "slope_cm-1_per_GPa": 3.9, "kinetic_energy_and_motion": "O 83%; stretches Mn–O and Ni–O"}, {"frequency_cm-1": 411, "symmetry": "B3u", "allowed_in": "infrared", "gruneisen_parameter": 1.75, "slope_cm-1_per_GPa": 4.1, "kinetic_energy_and_motion": "O 70%, Mn 29%; stretches Mn–O"}, {"frequency_cm-1": 417, "symmetry": "B1u", "allowed_in": "infrared", "gruneisen_parameter": 0.92, "slope_cm-1_per_GPa": 2.2, "kinetic_energy_and_motion": "Mn 73%, O 22%"}, {"frequency_cm-1": 443, "symmetry": "B3g", "allowed_in": "Raman", "gruneisen_parameter": 1.8, "slope_cm-1_per_GPa": 4.5, "kinetic_energy_and_motion": "O 95%; stretches Mn–O"}, {"frequency_cm-1": 447, "symmetry": "B2u", "allowed_in": "infrared", "gruneisen_parameter": 1.45, "slope_cm-1_per_GPa": 3.7, "kinetic_energy_and_motion": "O 73%, Mn 17%; stretches Ni–O"}, {"frequency_cm-1": 458, "symmetry": "B2g", "allowed_in": "Raman", "gruneisen_parameter": 1.18, "slope_cm-1_per_GPa": 3.1, "kinetic_energy_and_motion": "O 93%; stretches Mn–O"}, {"frequency_cm-1": 463, "symmetry": "B1u", "allowed_in": "infrared", "gruneisen_parameter": 1.05, "slope_cm-1_per_GPa": 2.8, "kinetic_energy_and_motion": "O 63%, Mn 34%"}, {"frequency_cm-1": 470, "symmetry": "B3u", "allowed_in": "infrared", "gruneisen_parameter": 1.31, "slope_cm-1_per_GPa": 3.5, "kinetic_energy_and_motion": "O 66%, Mn 32%; stretches Mn–O and Ni–O"}, {"frequency_cm-1": 481, "symmetry": "Au", "allowed_in": "neither Raman nor infrared", "gruneisen_parameter": 1.13, "slope_cm-1_per_GPa": 3.1, "kinetic_energy_and_motion": "O 98%; stretches Ni–O and Mn–O"}, {"frequency_cm-1": 490, "symmetry": "Ag", "allowed_in": "Raman", "gruneisen_parameter": 1.43, "slope_cm-1_per_GPa": 4.0, "kinetic_energy_and_motion": "O 96%; stretches Mn–O"}, {"frequency_cm-1": 512, "symmetry": "B1u", "allowed_in": "infrared", "gruneisen_parameter": 1.09, "slope_cm-1_per_GPa": 3.2, "kinetic_energy_and_motion": "O 72%, Mn 28%; stretches Mn–O"}, {"frequency_cm-1": 529, "symmetry": "B3g", "allowed_in": "Raman", "gruneisen_parameter": 1.35, "slope_cm-1_per_GPa": 4.1, "kinetic_energy_and_motion": "O 99%; stretches Ni–O and Mn–O"}, {"frequency_cm-1": 544, "symmetry": "Ag", "allowed_in": "Raman", "gruneisen_parameter": 1.25, "slope_cm-1_per_GPa": 3.9, "kinetic_energy_and_motion": "O 98%; stretches Mn–O"}, {"frequency_cm-1": 554, "symmetry": "B2u", "allowed_in": "infrared", "gruneisen_parameter": 1.55, "slope_cm-1_per_GPa": 4.9, "kinetic_energy_and_motion": "O 72%, Mn 27%; stretches Mn–O"}, {"frequency_cm-1": 562, "symmetry": "B1u", "allowed_in": "infrared", "gruneisen_parameter": 1.65, "slope_cm-1_per_GPa": 5.3, "kinetic_energy_and_motion": "O 85%; stretches Mn–O"}, {"frequency_cm-1": 568, "symmetry": "B2g", "allowed_in": "Raman", "gruneisen_parameter": 1.42, "slope_cm-1_per_GPa": 4.6, "kinetic_energy_and_motion": "O 95%; stretches Mn–O"}, {"frequency_cm-1": 581, "symmetry": "B3u", "allowed_in": "infrared", "gruneisen_parameter": 1.48, "slope_cm-1_per_GPa": 4.9, "kinetic_energy_and_motion": "O 84%; stretches Mn–O"}, {"frequency_cm-1": 604, "symmetry": "Ag", "allowed_in": "Raman", "gruneisen_parameter": 1.1, "slope_cm-1_per_GPa": 3.8, "kinetic_energy_and_motion": "O 99%; stretches Mn–O"}, {"frequency_cm-1": 610, "symmetry": "B1u", "allowed_in": "infrared", "gruneisen_parameter": 1.25, "slope_cm-1_per_GPa": 4.3, "kinetic_energy_and_motion": "O 97%; stretches Mn–O"}], "bulk_modulus_GPa": 175, "percent_change_of_axes_for_1_percent_of_volume": {"a": 0.32, "b": 0.36, "c": 0.32}}, "measured": ["Measured on NiMn2O4 (Fd-3m): bulk modulus 206 GPa."], "structure": {"cell": {"a": 5.885, "b": 5.921, "c": 8.516}, "sites": [["Ni", "4a", 0, 0, 0], ["Mn", "4c", 0.25, 0.25, 0.25], ["Mn", "4e", 0, 0.25, 0.6149], ["O", "8h", 0, 0.0324, 0.2468], ["O", "8i", 0.2329, 0.25, 0.027]], "relaxed_in": "r²SCAN+U (U = 2.4 eV on Ni and 1.7 eV on Mn)", "starting_structure": "a calculated one from the Materials Project"}, "ground_state": {"method": "r²SCAN+U", "program": "dft", "energy_above_hull_meV_per_atom": 17, "magnetic_order": "ferrimagnetic"}, "notes_on_the_results": {"notes": ["A separate calculation of its harmonic spectrum, by frozen waves, found no imaginary mode at its own wavevectors.", "The remaining notes are on the crystal's structure and ground state.", "The crystal lies 17 meV per atom above another structure of this formula, one built by analogy with a form of NiAl₂O₄, in space group P4_122."]}, "run_times": {"this_property": ["r²SCAN+U relaxation in a fixed cell, 6 runs (14 atoms, 245 k-points, spin-polarised): from 12 s (1 step) to 78 s (4 steps) on 16 vCPUs (AMD EPYC), summing to 2.8 min.", "r²SCAN+U finite-difference Γ-point phonons with their ground state, 3 runs (14 atoms, 144 k-points, spin-polarised): 3.9 to 5.5 min each on 16 vCPUs (Intel Xeon), summing to 13 min.", "Together these used 4.3 vCPU-hours."]}}